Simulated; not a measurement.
{"formula": "Ba3Al2MoO8", "space_group": "P-3m1", "property": "relaxed structure and formation energy", "method": {"name": "r²SCAN+U (U = 2.7 eV on Mo)", "program": "our DFT code", "known_error": "On oxides and halides with a U in our tests, it missed measured formation enthalpies by 0.03 eV per atom and volumes by 1% on average. Its competing phases and elements may have used any of our builds. Put on one zero, their energies agreed within 0.13 meV per atom in nine of ten, but about one magnetic run in fifty ended in another state."}, "notes": ["A learned potential took the relaxation's first steps, and DFT finished it. No distortion of lower symmetry was looked for, except any that an order of spins or orbitals brings, so the crystal may be unstable against one.", "The hull is built from a list of measured and predicted phases of these elements, in the same method. Most of those were relaxed by a learned potential and then loosely by DFT, which in a few left the potential's cell as it was.", "The energies of the metals with a U, and of O₂, F₂ and Cl₂, each have a shift that is fitted to measured formation enthalpies.", "A label such as Ba1 counts that element's sites, in the structure's order.", "The formation energy is relative to bcc Ba, fcc Al, Mo's fitted energy and O₂'s fitted energy.", "Our list of phases has no other structure of this formula, so none was compared.", "In r²SCAN+U, our DFT code puts Mo₂O₃, of which our lists have no measured sample, 0.2 eV per Mo below a mixture of Mo and MoO₂, with the metal at its fitted energy. VASP, whose U acts on other orbitals, puts it 0.1 eV above. So the energy of a reaction in which trivalent Mo changes its valence is unsure by a few tenths of an eV per Mo, which can bear on the energy above the hull. The U also works against Mo–Mo bonds, and removes the pairs of MoO₂'s measured structure.", "Its gap is called direct or indirect in the zone of the magnetic cell, which is twice as large as the crystal's primitive cell and folds its bands.", "The gap in r²SCAN+U may be too narrow, but a U on Mo or W can also open a gap in a crystal that is really a metal.", "r²SCAN+U can choose the wrong magnetic order, or give one to a crystal that really has none."], "caution": "Some of these results are doubtful; see the notes after them.", "values": {"formation_energy_eV_per_atom": -2.996, "energy_above_hull_meV_per_atom": 81, "band_gap_eV": 1.38, "gap_is_direct": false, "least_direct_gap_eV": 1.49, "density_g_per_cm3": 5.56, "volume_Å3_per_atom": 14.72, "magnetic_order": "antiferromagnetic", "kind_of_order_is_decided_in_this_method": true, "net_moment_μB_per_formula_unit": 0.0, "dimensions_of_bonding": 3, "is_polar": false, "nearest_neighbours_Å": {"Al–O": 1.7, "Mo–O": 2.05, "Ba–O": 2.43}, "neighbours": {"Ba1": "12 O (6 at 2.95 and 6 at 3.28 Å)", "Ba2": "10 O (1 at 2.43, 6 at 2.84 and 3 at 3.03 Å)", "Al": "4 O (1 at 1.70 and 3 at 1.79 Å) [AlO₄ tetrahedron, angles 105 to 114°]", "Mo": "6 O at 2.05 Å [MoO₆ octahedron]", "O1": "1 Al at 1.70 Å and 4 Ba (1 at 2.43 and 3 at 3.28 Å)", "O2": "1 Al at 1.79 Å, 1 Mo at 2.05 Å (Al–O–Mo 166°) and 4 Ba (2 at 2.84, 1 at 2.95 and 1 at 3.03 Å)"}, "shortest_distances_of_other_pairs_Å": {"Ba–Al": 3.27, "Ba–Mo": 3.53, "Al–Mo": 3.82}, "lowest_mixture_of_other_formulas": [{"formula": "Ba3Al4O9", "space_group": "P-1", "share_of_atoms": 0.571, "formation_energy_eV_per_atom": -3.356, "structure_is_by_analogy": true}, {"formula": "Ba3Mo2O7", "space_group": "I4/mmm", "share_of_atoms": 0.429, "formation_energy_eV_per_atom": -2.705, "structure_is_by_analogy": true}], "energy_above_that_mixture_meV_per_atom": 81}, "structure": {"cell": {"a": 5.675, "c": 7.39}, "sites": [["Ba", "1a", 0, 0, 0], ["Ba", "2d", "1/3", "2/3", 0.323], ["Al", "2d", "1/3", "2/3", 0.7649], ["Mo", "1b", 0, 0, 0.5], ["O", "2d", "1/3", "2/3", 0.9946], ["O", "6i", 0.1665, 0.8335, 0.668]], "relaxed_in": "r²SCAN+U (U = 2.7 eV on Mo)", "before_relaxation": {"source": "a calculated one from the Alexandria database", "space_group": "P-3m1", "cell": {"a": 5.754, "c": 7.489}, "sites": [["Ba", "1a", 0, 0, 0], ["Ba", "2d", "1/3", "2/3", 0.3217], ["Al", "2d", "1/3", "2/3", 0.7642], ["Mo", "1b", 0, 0, 0.5], ["O", "2d", "1/3", "2/3", 0.9929], ["O", "6i", 0.1671, 0.8329, 0.6681]]}}, "notes_on_the_results": {"notes": ["Through its 12 O, Ba1 shares faces with 6 Ba and 2 Mo, edges with 6 Ba and 6 Al, and corners with 6 Ba. Through its 10 O, Ba2 shares faces with 6 Ba, 1 Al and 3 Mo, edges with 3 Al, and corners with 9 Ba and 1 Al. Through its 4 O, Al shares a face with 1 Ba, edges with 6 Ba, and corners with 1 Ba and 3 Mo. Through its 6 O, Mo shares faces with 8 Ba, and corners with 6 Al.", "Occupations of the d shells' natural orbitals, out of 1 for each spin, with U = 2.7 eV on Mo: Mo, majority 0.98 × 2, 0.34 × 2, 0.29 and minority 0.31 × 2, 0.22, 0.18, 0.17.", "The electrons with a U may settle in several states, and this is the lowest that a search found in this cell."]}, "run_times": {"relaxation_and_ground_state": ["The learned potential PET-MAD, first guess at the structure, which DFT may not use (14 atoms): 12 s on 4 vCPUs (Intel Xeon).", "Our DFT code, r²SCAN+U single point, 7 runs (spin-polarised): from 8 s (14 atoms, 48 k-points, light settings) to 18 s (28 atoms, 16 k-points, light settings) on 4 vCPUs (AMD EPYC), summing to 92 s.", "Our DFT code, r²SCAN+U single point, 5 runs (spin-polarised): from 9 s (28 atoms, 24 k-points, light settings) to 36 s (28 atoms, 144 k-points) on 16 vCPUs (AMD EPYC), summing to 75 s.", "Our DFT code, r²SCAN+U search for the lowest filling of the orbitals, 2 runs (spin-polarised, light settings): 18 s (28 atoms, 9 k-points) and 35 s (14 atoms, 18 k-points) on 4 vCPUs (AMD EPYC).", "Our DFT code, r²SCAN+U relaxation (14 atoms, 48 k-points, spin-polarised, 6 steps): 9 s on 16 vCPUs (AMD EPYC).", "Our DFT code, r²SCAN+U single point (14 atoms, 48 k-points, light settings): 6 s on 4 vCPUs (AMD EPYC).", "Our DFT code, r²SCAN+U single point with band energies, 2 runs (28 atoms, 144 k-points, spin-polarised): 37 s (bands at 57 k-points) and 54 s (bands at 75 k-points) on 16 vCPUs (AMD EPYC).", "Together these used 58 vCPU-minutes."]}}